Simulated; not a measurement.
{"formula": "Be2GeSiP4", "space_group": "I-4", "property": "point defect", "of": {"defect": "Be vacancy", "site": ["Be", "2c", 0, 0.5, 0.25]}, "method": {"name": "DD-RSH-CAM supercell at one k-point, with the atoms held where r²SCAN left them after a search in PBEsol, and corrected for its size", "program": "VASP 6.6.1, with our DFT code for the band gap and the permittivities, and pydefect 0.10.1 for the correction", "known_error": "This sort of defect wasn't checked systematically, but donors' levels deeper than 0.1 eV were 0.4 eV from measured ones on average, and anion vacancies' 0.2 eV."}, "caution": "Some of these results are doubtful; see the notes after them.", "values": {"stable_charges": null, "transition_levels": null}, "structure": {"cell": {"a": 5.152, "c": 10.293}, "sites": [["Be", "2a", 0, 0, 0], ["Be", "2c", 0, 0.5, 0.25], ["Ge", "2b", 0, 0, 0.5], ["Si", "2d", 0, 0.5, 0.75], ["P", "8g", 0.2306, 0.2437, 0.1274]], "relaxed_in": "r²SCAN", "starting_structure": "a calculated one from the Open Quantum Materials Database"}, "ground_state": {"method": "r²SCAN", "program": "our DFT code", "energy_above_hull_meV_per_atom": 0, "magnetic_order": "none"}, "notes_on_the_results": {"notes": ["Charges from +2 to −2 were calculated, in a supercell of 48 atoms whose images lie 9.6 Å apart. There, at one mean-value k-point, away from Γ, VASP relaxed 26 defect structures with PBEsol, and then, with r²SCAN, the best at each charge that the defect held. A relaxation stops, often at its first step in the second functional, once it is predicted to gain under 4 meV more in the first or 8 meV in the second, and that gain is counted. One that runs out of steps may have up to 50 meV left. The size correction (after Kumagai and Oba) uses a static permittivity of 10.2 to 10.6 by axis. Of two sites it is on the one that is lowest at a charge of −2, by 0.02 eV in PBEsol. Its other charges were started only there, and on another site its levels may differ.", "VASP then ran DD-RSH-CAM on five of the defect's structures and on the perfect cell, with the atoms held. Those are the states that were stable in r²SCAN or might become so, and the hybrid hasn't tested any other charge. The valence-band top is the perfect cell's highest level, moved by r²SCAN's step from its k-point to the true top, and the gap of 1.7 eV is DD-RSH-CAM's by our DFT code. DD-RSH-CAM's share of exact exchange falls from 100% at short range to 11% at long range, which is the inverse of the crystal's electronic permittivity, and is half way between at 0.4 Å.", "Its levels in DD-RSH-CAM aren't settled, since at a charge of 0 a carrier has a wide orbital, which in so small a cell gains up to 0.2 eV too much by exchange with itself.", "Counting from the valence-band top, the study from r²SCAN's energies, in HSE06's gap of 1.6 eV, has (+2/−1) at 0.51 eV; (−1/−2) at 0.77 eV. That puts (+2/−1) 1.07 eV and (−1/−2) 0.81 eV below HSE06's conduction-band bottom. Not all of that study's levels are settled.", "These further numbers aren't settled. By DD-RSH-CAM's own states, at +2, +1, 0, −1 and −2, (+2/0) lies 0.42 eV above the valence-band top, (0/−1) lies 0.61 eV above the valence-band top and (−1/−2) lies 0.64 eV below the conduction-band bottom. The energy of so spread a hole depends on the cell. At its one k-point, the perfect crystal's highest filled level lies 0.20 eV below the valence-band top, and the hole gains up to 0.22 eV by exchange with itself.", "The remaining notes are on the crystal's structure and ground state.", "At its size, the gap in r²SCAN is typically 20 to 40% too narrow, by our tests, and can be under half the real one."]}, "run_times": {"this_property": ["Our DFT code, r²SCAN DFPT permittivity and Born charges with their ground state (8 atoms, 128 k-points, 432-point k-mesh for the density and further k-points of its own for the field's response): 26 s on 16 vCPUs (AMD EPYC).", "Our DFT code, RPA@r²SCAN dielectric matrix at one q-point with its ground state (8 atoms, 9 k-points, 1,226 empty bands, 150 eV screening cutoff): 25 s on 16 vCPUs (AMD EPYC).", "Our DFT code, DD-RSH-CAM single point (8 atoms, 128 k-points): 47 s on 16 vCPUs (AMD EPYC).", "Our DFT code, DD-RSH-CAM's screened stand-in single point with band energies (8 atoms, 128 k-points, bands at 2 k-points): 51 s on 16 vCPUs (AMD EPYC).", "Our DFT code, r²SCAN single point (8 atoms, 75 k-points): 7 s on 4 vCPUs (AMD EPYC).", "Our DFT code, HSE06 single point with band energies (8 atoms, 128 k-points, bands at 2 k-points): 36 s on 16 vCPUs (AMD EPYC).", "Our DFT code, r²SCAN single point with band energies (8 atoms, 128 k-points, bands at 4 k-points): 7 s on 4 vCPUs (AMD EPYC).", "Our DFT code, r²SCAN DFPT Γ-point phonons, permittivity and Born charges with their ground state (8 atoms, 128 k-points, 432-point k-mesh for the density and further k-points of its own for the field's response): 24 s on 16 vCPUs (AMD EPYC).", "pydefect, finite-size charge corrections, 26 runs: 2 to 4 s each on 4 vCPUs, summing to 67 s.", "Its runs, timed or not, include those on the perfect crystal, and the semilocal search for the defect's structures."]}}